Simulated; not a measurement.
{"material": "amorphous SiO₂/largely crystalline HfO₂ with an oxide layer of 50% In and 50% U", "family": "dipole layers between amorphous silica and largely crystalline hafnia", "design": {"dopant": "U", "codopant": "In", "share": 50}, "added_cations_1e14_per_cm2": {"In": 3.63, "U": 3.63}, "method": "Learned potentials made this structure. NEP89 quenched the two films, and PET-MAD relaxed them, and then, with every mass set to 25 u, melted the middle of the stack at 5000 K, held it at 3200 K for 4.5 ps, cooled it to 1400 K in 9 ps and then to 100 K, and relaxed it. r²SCAN at 500 eV (PAW, Γ point, dipole correction) then relaxed it for up to 12 steps, towards 0.12 eV/Å. Atoms tagged 0 stayed where the potentials put them, and those tagged 2 moved as one body. The undoped stacks' and crystalline oxides' values were calculated beforehand in the DFT code, with the same PAW files. A threshold shift is the vacuum step of a blank, which is the same stack with a layer of HfO₂, less this stack's.", "check_against_measurements": "This method missed its check: for six elements, differences between mean shifts were 0.32 V off, where 0.25 was allowed and predicting no change gives 0.44. That supports a large change's direction, and not its size. The other quantities are unchecked. No measured shift was compared for In. No measured shift was compared for U.", "limits": "There is no silicon channel, gate metal or fixed charge, and the layer was put at the interface by hand. The potentials have no explicit long-range electrostatics. PET-MAD's energies favour large dipoles more than r²SCAN's do, so it probably exaggerates differences between layers. The slab's free faces can set its gap. The melt's height is fixed by an assumed volume for each oxide, which the added thickness mostly repeats.", "note": "This is one small glass. Its step scatters from glass to glass by 0.6 to 1.2 V, depending on the layer, so only the mean of many is a prediction. A state's shares are as the DFT code divides it among the atoms, and another division would give other shares.", "zero_of_the_shifts": "The blank only adds HfO₂ to HfO₂, which should shift nothing, yet its vacuum step lies 0.26 ± 0.05 V from that of the stack with no layer, for an unknown cause. So the zero of these shifts is unsure by about that much, and those from the blank were mostly more negative than the measured ones. This layer's mean shift is negative from the blank and positive from the stack with no layer, so the calculation doesn't show which way it moves a threshold.", "threshold_shift_of_all_cells_V": {"mean": -0.14, "standard_error": 0.062, "cells": 125, "mean_from_the_stack_with_no_layer": 0.115}, "r2SCAN": {"vacuum_step_hafnia_less_silica_eV": -1.586, "slab_gap_eV": 1.539, "highest_filled_state_shares": {"O": 0.93, "Si": 0.0, "Hf": 0.02, "U": 0.02, "In": 0.03}, "lowest_empty_state_shares": {"O": 0.09, "Si": 0.0, "Hf": 0.0, "U": 0.91, "In": 0.0}, "threshold_shift_V": -0.272, "largest_force_left_eV_per_angstrom": 0.463, "dopants": {"In": {"effective_coordination_number": 4.51, "oxygen_bond_angstrom": 2.106, "share_of_its_oxygens_on_Si": 0.44, "share_of_its_oxygens_on_Hf": 0.56}, "U": {"effective_coordination_number": 4.22, "oxygen_bond_angstrom": 2.011, "share_of_its_oxygens_on_Si": 0.28, "share_of_its_oxygens_on_Hf": 0.39}}, "Si_O_Si_bridges": 43, "oxygens_on_one_Si": 10, "O_O_bonds": 0}, "structure_from_the_learned_potentials": {"cell_angstrom": [10.5, 10.5, 30.0], "elements": "O O Si O Si O O O O O Si Si O O O O O O O Si O O Si O O O O O Si O O O O Si O Si O Si O O Si O O O Si O O O Si O Si Si Si Si Si O O O O O O O O O Si Si Si Si O Si O Si Hf O O O Hf Hf O O O O O O Hf Hf O O O O O O O O O O O O O O O Hf Hf O O Hf Hf O O Hf Hf O O O Hf O O Hf Hf Hf O Hf O O O O O Hf O O Hf Hf O Hf O O O O Hf Hf O O Hf Hf O O O O O O U In In O O O U In O O O U O U O O O O In O", "tags": "00010011011110000011101100110101000001010110010010111111110011111000000011221221212122212111122122222211211112222122112211212112221121111212111211111111111111111111111111", "positions_angstrom": [[3.497, 2.172, 6.334], [4.709, 10.22, 8.661], [0.591, 2.062, 8.696], [7.384, 2.527, 9.318], [2.102, 1.363, 6.344], [1.678, 7.81, 5.236], [1.815, 10.211, 14.737], [1.953, 0.717, 12.381], [9.574, 1.588, 8.352], [8.797, 0.693, 10.629], [7.011, 4.018, 9.777], [8.77, 5.13, 11.966], [5.896, 3.959, 10.959], [1.025, 2.388, 5.678], [9.637, 4.157, 6.427], [4.038, 8.484, 5.888], [7.383, 0.137, 8.303], [5.687, 0.768, 6.494], [4.513, 6.87, 10.98], [6.11, 4.131, 12.582], [10.212, 6.249, 10.433], [10.448, 8.305, 8.969], [4.659, 1.016, 9.649], [0.82, 2.107, 10.291], [1.365, 6.654, 7.617], [8.922, 6.267, 8.047], [8.084, 7.775, 9.985], [2.314, 7.702, 9.882], [2.509, 8.99, 5.994], [9.098, 9.058, 12.088], [2.26, 10.498, 5.469], [2.226, 3.306, 12.042], [4.19, 7.248, 8.265], [8.236, 1.189, 9.171], [9.948, 6.637, 5.701], [6.011, 10.142, 7.635], [7.526, 5.428, 6.007], [3.607, 6.687, 9.658], [5.747, 3.474, 6.409], [3.278, 1.386, 10.336], [4.978, 2.168, 6.948], [8.339, 4.65, 10.452], [10.304, 4.67, 12.414], [4.911, 2.234, 8.591], [9.001, 5.64, 6.556], [6.513, 8.781, 11.856], [5.216, 6.1, 6.369], [1.629, 1.094, 7.892], [1.083, 0.797, 13.758], [0.963, 3.523, 8.056], [4.112, 6.479, 12.522], [9.41, 7.108, 9.33], [6.098, 10.322, 12.199], [2.101, 1.872, 11.273], [7.949, 8.034, 11.581], [3.0, 5.195, 9.613], [5.207, 5.398, 13.033], [10.054, 0.657, 13.205], [6.573, 4.87, 8.462], [2.074, 9.091, 7.547], [5.086, 0.028, 13.44], [5.682, 0.656, 10.864], [7.458, 0.519, 12.796], [7.711, 4.265, 12.897], [8.925, 0.158, 12.164], [6.244, 4.941, 6.855], [4.938, 7.596, 6.897], [1.471, 7.997, 8.542], [6.199, 8.6, 7.169], [1.042, 6.544, 6.018], [1.518, 5.007, 5.734], [0.704, 3.779, 6.453], [6.046, 9.081, 20.56], [4.498, 0.121, 21.125], [6.276, 6.533, 22.949], [9.776, 4.01, 22.759], [6.335, 4.274, 20.549], [8.026, 5.417, 23.241], [8.022, 9.296, 24.695], [4.567, 7.853, 21.061], [6.276, 4.008, 22.757], [7.946, 5.347, 21.145], [2.775, 6.532, 22.95], [3.897, 9.139, 16.499], [4.525, 5.418, 23.241], [1.024, 0.17, 23.227], [8.029, 6.858, 24.761], [4.548, 5.049, 21.118], [9.775, 1.289, 22.941], [2.577, 2.608, 20.435], [0.979, 5.001, 21.072], [5.913, 7.797, 18.658], [2.195, 4.058, 18.183], [4.523, 9.297, 24.699], [4.526, 6.857, 24.764], [9.391, 8.049, 18.49], [6.273, 9.261, 22.745], [4.524, 4.044, 24.71], [9.776, 6.535, 22.939], [4.523, 1.602, 24.756], [9.776, 9.264, 22.743], [6.276, 8.007, 24.331], [2.783, 4.515, 20.294], [9.957, 3.63, 16.786], [2.775, 9.258, 22.745], [9.63, 4.231, 20.605], [3.927, 7.691, 17.956], [8.087, 1.831, 14.988], [2.349, 1.171, 18.152], [1.024, 5.418, 23.24], [9.776, 8.005, 24.326], [1.026, 4.044, 24.712], [1.025, 1.601, 24.758], [4.086, 7.705, 13.496], [2.775, 8.007, 24.332], [2.774, 1.284, 22.939], [6.377, 0.076, 19.209], [7.927, 1.152, 19.619], [9.775, 2.751, 24.339], [6.275, 2.75, 24.337], [8.076, 1.782, 17.601], [9.575, 9.037, 20.422], [8.024, 4.043, 24.713], [2.576, 5.817, 12.56], [2.774, 4.008, 22.756], [9.441, 10.477, 18.997], [8.035, 6.161, 16.758], [4.524, 0.168, 23.225], [1.02, 6.856, 24.761], [6.275, 1.285, 22.943], [2.848, 0.732, 20.12], [0.723, 2.615, 17.909], [8.025, 1.602, 24.759], [2.648, 8.245, 20.871], [0.662, 7.776, 20.544], [4.509, 1.688, 15.888], [9.658, 5.447, 19.001], [1.024, 9.296, 24.698], [8.083, 4.27, 17.029], [8.025, 0.171, 23.226], [9.424, 9.271, 15.704], [1.306, 10.332, 21.012], [7.776, 6.872, 18.631], [2.775, 2.75, 24.335], [8.1, 10.436, 21.195], [5.586, 2.866, 13.423], [3.279, 4.062, 15.35], [10.14, 2.624, 19.544], [1.81, 7.893, 17.276], [0.884, 5.473, 15.044], [1.553, 4.294, 13.885], [0.656, 6.82, 18.567], [3.756, 9.358, 14.484], [7.822, 7.999, 20.488], [8.225, 6.633, 12.32], [7.701, 2.835, 20.651], [8.786, 0.144, 16.67], [1.9, 9.967, 16.985], [6.806, 10.414, 16.106], [4.82, 3.592, 18.902], [0.254, 0.895, 16.78], [4.181, 3.87, 17.062], [1.17, 2.303, 14.384], [6.221, 1.659, 15.054], [7.137, 4.831, 18.76], [3.133, 9.249, 19.209], [6.287, 3.611, 16.268], [2.756, 6.553, 19.444], [1.374, 5.198, 10.814], [4.327, 5.878, 17.157]]}, "structure_after_r2SCAN": {"cell_angstrom": [10.5, 10.5, 30.0], "elements": "O O Si O Si O O O O O Si Si O O O O O O O Si O O Si O O O O O Si O O O O Si O Si O Si O O Si O O O Si O O O Si O Si Si Si Si Si O O O O O O O O O Si Si Si Si O Si O Si Hf O O O Hf Hf O O O O O O Hf Hf O O O O O O O O O O O O O O O Hf Hf O O Hf Hf O O Hf Hf O O O Hf O O Hf Hf Hf O Hf O O O O O Hf O O Hf Hf O Hf O O O O Hf Hf O O Hf Hf O O O O O O U In In O O O U In O O O U O U O O O O In O", "tags": "00010011011110000011101100110101000001010110010010111111110011111000000011221221212122212111122122222211211112222122112211212112221121111212111211111111111111111111111111", "positions_angstrom": [[3.497, 2.172, 6.334], [4.709, 10.22, 8.661], [0.591, 2.062, 8.696], [7.397, 2.537, 9.363], [2.102, 1.363, 6.344], [1.678, 7.81, 5.236], [1.607, 10.313, 14.629], [1.908, 0.858, 12.375], [9.574, 1.588, 8.352], [8.762, 0.633, 10.599], [6.907, 4.0, 9.801], [8.378, 5.084, 12.177], [5.696, 3.885, 10.892], [1.025, 2.388, 5.678], [9.637, 4.157, 6.427], [4.038, 8.484, 5.888], [7.383, 0.137, 8.303], [5.687, 0.768, 6.494], [4.391, 6.949, 11.08], [5.707, 4.026, 12.527], [10.253, 6.115, 10.366], [10.448, 8.305, 8.969], [4.602, 1.028, 9.645], [0.746, 2.1, 10.28], [1.365, 6.654, 7.617], [8.922, 6.267, 8.047], [8.113, 7.688, 10.046], [2.306, 7.685, 9.871], [2.509, 8.99, 5.994], [9.009, 9.031, 12.125], [2.26, 10.498, 5.469], [1.998, 3.468, 11.94], [4.19, 7.248, 8.265], [8.236, 1.189, 9.171], [9.948, 6.637, 5.701], [6.011, 10.142, 7.635], [7.526, 5.428, 6.007], [3.634, 6.716, 9.672], [5.747, 3.474, 6.409], [3.232, 1.508, 10.315], [4.978, 2.168, 6.948], [8.128, 4.685, 10.618], [9.848, 4.603, 12.72], [4.911, 2.234, 8.591], [9.001, 5.64, 6.556], [6.418, 8.765, 11.803], [5.216, 6.1, 6.369], [1.629, 1.094, 7.892], [0.93, 0.922, 13.667], [0.963, 3.523, 8.056], [3.822, 6.486, 12.556], [9.442, 7.064, 9.35], [5.971, 10.288, 12.201], [2.044, 1.986, 11.252], [7.857, 8.01, 11.61], [3.148, 5.191, 9.551], [4.75, 5.232, 12.98], [9.927, 0.743, 13.106], [6.573, 4.87, 8.462], [2.074, 9.091, 7.547], [4.901, -0.041, 13.401], [5.572, 0.649, 10.88], [7.344, 0.475, 12.744], [7.245, 4.272, 13.015], [8.807, 0.129, 12.134], [6.244, 4.941, 6.855], [4.938, 7.596, 6.897], [1.471, 7.997, 8.542], [6.199, 8.6, 7.169], [1.042, 6.544, 6.018], [1.518, 5.007, 5.734], [0.704, 3.779, 6.453], [5.262, 9.338, 20.061], [3.547, 0.255, 20.713], [5.331, 6.635, 22.553], [8.831, 4.112, 22.363], [5.44, 4.431, 20.164], [7.081, 5.52, 22.845], [7.077, 9.399, 24.299], [3.598, 8.095, 20.041], [5.331, 4.111, 22.361], [7.076, 5.508, 20.778], [1.831, 6.634, 22.555], [3.354, 9.225, 16.524], [3.58, 5.521, 22.845], [0.079, 0.272, 22.831], [7.084, 6.96, 24.365], [3.607, 5.181, 20.719], [8.83, 1.392, 22.545], [1.114, 2.726, 19.843], [0.028, 5.141, 20.708], [5.248, 8.087, 18.169], [1.648, 4.164, 17.825], [3.578, 9.4, 24.303], [3.581, 6.959, 24.368], [8.575, 8.35, 17.994], [5.328, 9.363, 22.35], [3.579, 4.146, 24.314], [8.831, 6.637, 22.543], [3.578, 1.704, 24.36], [8.831, 9.366, 22.348], [5.331, 8.11, 23.936], [1.816, 4.627, 19.939], [9.553, 3.806, 16.446], [1.831, 9.361, 22.349], [8.697, 4.392, 20.232], [3.188, 7.758, 17.968], [7.659, 1.865, 14.787], [1.769, 1.312, 17.83], [0.08, 5.52, 22.844], [8.831, 8.108, 23.93], [0.081, 4.146, 24.316], [0.08, 1.704, 24.362], [3.886, 7.607, 13.661], [1.831, 8.109, 23.936], [1.83, 1.387, 22.544], [5.528, 0.323, 18.82], [7.129, 1.404, 19.194], [8.831, 2.853, 23.943], [5.33, 2.853, 23.941], [7.256, 1.715, 17.171], [8.707, 9.237, 20.092], [7.079, 4.146, 24.318], [2.247, 5.944, 12.47], [1.829, 4.11, 22.36], [8.709, 10.719, 18.74], [7.442, 6.271, 16.369], [3.579, 0.271, 22.829], [0.076, 6.959, 24.365], [5.33, 1.387, 22.547], [1.869, 0.869, 19.813], [0.136, 2.697, 17.722], [7.08, 1.704, 24.364], [1.567, 8.345, 20.524], [-0.335, 7.859, 20.153], [4.107, 1.867, 15.933], [8.795, 5.6, 18.546], [0.079, 9.399, 24.302], [7.689, 4.461, 16.857], [7.08, 0.274, 22.83], [9.221, 9.299, 15.377], [0.284, 10.434, 20.698], [6.953, 7.093, 18.169], [1.83, 2.853, 23.939], [7.146, 10.594, 20.778], [5.229, 2.701, 13.309], [2.897, 4.295, 15.166], [9.018, 2.872, 18.974], [1.198, 7.879, 16.906], [0.629, 5.867, 14.909], [1.117, 4.488, 13.885], [-0.214, 7.007, 18.059], [3.579, 9.363, 14.515], [6.995, 8.148, 20.049], [8.03, 6.642, 12.439], [6.819, 3.008, 20.326], [8.33, -0.026, 16.437], [1.335, 10.001, 16.741], [6.478, 10.206, 15.74], [4.191, 3.426, 18.752], [-0.337, 0.973, 16.561], [3.719, 3.948, 16.904], [0.978, 2.442, 14.291], [5.855, 1.749, 15.103], [6.288, 5.083, 18.41], [1.843, 9.424, 18.886], [5.83, 3.751, 16.086], [1.709, 6.606, 19.213], [1.444, 5.125, 10.595], [3.719, 5.909, 17.287]]}, "run_times": ["melt and quench of 2 cells with the learned potential PET-MAD, 64 runs (170 atoms): 2,720 to 5,560 s each on 4 vCPUs (AMD EPYC, Intel Xeon).", "r²SCAN relaxation, 128 runs (170 atoms): 458 to 3,159 s each on 16 vCPUs (AMD EPYC, Intel Xeon).", "HSE06 single point, 4 runs (170 atoms): 828 to 1,350 s each on 16 vCPUs (AMD EPYC, Intel Xeon)."]}